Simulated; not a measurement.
{"formula": "Li4PbSnO6", "space_group": "C2", "property": "relaxed structure and formation energy", "method": {"name": "r²SCAN", "program": "dft", "known_error": "On oxides and halides in our tests, it missed measured formation enthalpies by 0.07 eV per atom and volumes by 1% on average. Its competing phases and elements may have used any of our builds. Put on one zero, their energies agreed within 0.13 meV per atom in nine of ten, but about one magnetic run in fifty ended in another state."}, "notes": ["A learned potential took the relaxation's first steps, and DFT finished it. No distortion of lower symmetry was looked for, except any that an order of spins or orbitals brings, so the crystal may be unstable against one.", "The values with spin–orbit coupling rest on a further run, with no atom moved. All the others leave it out. In our tests on four compounds of Pb, formation energies lay 0.12 eV per atom below measured enthalpies on average without the coupling, and 0.03 below with it.", "The hull is built from a list of measured and predicted phases of these elements, in the same method. Most of those were relaxed by a learned potential and then loosely by DFT, which in a few left the potential's cell as it was.", "Without spin–orbit coupling, which lowers free atoms of Tl, Pb, Bi and Po, the cohesive energy is too high.", "A label such as Li1 counts that element's sites, in the structure's order.", "The formation energy is relative to bcc Li, fcc Pb, grey Sn and O₂ molecules.", "Our list of phases has no other structure of this formula, so none was compared.", "The gap in r²SCAN is typically 20 to 30% too narrow, by our tests."], "values": {"formation_energy_eV_per_atom": -1.812, "energy_above_hull_meV_per_atom": 10, "cohesive_energy_eV_per_atom": 4.26, "band_gap_eV": 2.73, "gap_is_direct": false, "least_direct_gap_eV": 2.91, "density_g_per_cm3": 5.98, "volume_Å3_per_atom": 10.4, "magnetic_order": "none", "formation_energy_with_spin_orbit_eV_per_atom": -1.791, "band_gap_with_spin_orbit_eV": 2.74, "least_direct_gap_with_spin_orbit_eV": 2.91, "dimensions_of_bonding": 3, "is_polar": true, "nearest_neighbours_Å": {"Sn–O": 2.07, "Li–O": 2.12, "Pb–O": 2.17}, "neighbours": {"Li1, Li2, Li3 and Li4": "6 O at 2.12 to 2.37 Å [LiO₆ octahedron, uneven bonds, angles 84 to 99°]", "Pb": "6 O (4 at 2.17 and 2 at 2.18 Å) [PbO₆ octahedron, angles 83 to 93°]", "Sn": "6 O (4 at 2.07 and 2 at 2.09 Å) [SnO₆ octahedron]", "O1, O2 and O3": "1 Sn at 2.07 to 2.09 Å, 4 Li at 2.12 to 2.37 Å and 1 Pb at 2.17 to 2.18 Å"}, "shortest_distances_of_other_pairs_Å": {"Li–Li": 2.92, "Li–Sn": 3.01, "Li–Pb": 3.07, "Pb–Sn": 3.11}, "lowest_mixture_of_other_formulas": [{"formula": "Li2PbO3", "space_group": "C2/c", "share_of_atoms": 0.5, "formation_energy_eV_per_atom": -1.583, "structure_is_from": "the Materials Project"}, {"formula": "Li2SnO3", "space_group": "C2/c", "share_of_atoms": 0.5, "formation_energy_eV_per_atom": -2.061}], "energy_above_that_mixture_meV_per_atom": 10}, "structure": {"cell": {"a": 5.389, "b": 9.347, "c": 5.264, "beta": 109.71}, "sites": [["Li", "2a", 0, 0, 0], ["Li", "2a", 0, 0.3123, 0], ["Li", "2a", 0, 0.6694, 0], ["Li", "2b", 0, 0.1578, 0.5], ["Pb", "2b", 0, 0.491, 0.5], ["Sn", "2b", 0, 0.8251, 0.5], ["O", "4c", 0.2381, 0.8269, 0.2625], ["O", "4c", 0.232, 0.6648, 0.7428], ["O", "4c", 0.2419, 0.9811, 0.7391]], "relaxed_in": "r²SCAN", "before_relaxation": {"source": "a calculated one from the Open Quantum Materials Database", "space_group": "C2", "cell": {"a": 5.432, "b": 9.36, "c": 5.315, "beta": 110.19}, "sites": [["Li", "2a", 0, 0, 0], ["Li", "2a", 0, 0.3146, 0], ["Li", "2a", 0, 0.6621, 0], ["Li", "2b", 0, 0.1584, 0.5], ["Pb", "2b", 0, 0.4915, 0.5], ["Sn", "2b", 0, 0.8257, 0.5], ["O", "4c", 0.2356, 0.8253, 0.2594], ["O", "4c", 0.2381, 0.666, 0.7465], ["O", "4c", 0.2425, 0.9834, 0.7445]]}}, "notes_on_the_results": {"notes": ["Through their 6 O, Li1 to Li3 each share edges with 8 Li, 2 Pb and 2 Sn, and corners with 2 Li (Li–O–Li 174 to 176°), 2 Pb and 2 Sn. Through its 6 O, Li4 shares edges with 6 Li, 3 Pb and 3 Sn, and corners with 6 Li (Li–O–Li 174 to 176°). Through its 6 O, Pb shares edges with 9 Li and 3 Sn, and corners with 6 Li. Through its 6 O, Sn shares edges with 9 Li and 3 Pb, and corners with 6 Li.", "The relaxed crystal is itself among the listed phases, one from OQMD.", "No moments survive from a start with parallel spins.", "The band gap is indirect, from a point near k = (0.48, 0, −0.64) to Γ. The least direct gap lies at Γ. Here k is in the reciprocal axes of the conventional cell."]}, "run_times": {"relaxation_and_ground_state": ["The learned potential PET-MAD, first guess at the structure, which DFT may not use (12 atoms): 13 s on 4 vCPUs (Intel Xeon).", "r²SCAN single point, 3 runs (12 atoms): from 8 s (60 k-points) to 19 s (288 k-points) on 4 vCPUs, summing to 42 s.", "r²SCAN relaxation (12 atoms, 80 k-points, 6 steps): 25 s on 4 vCPUs (Intel Xeon).", "r²SCAN single point with band energies (12 atoms, 80 k-points, bands at 151 k-points): 11 s on 16 vCPUs (AMD EPYC).", "r²SCAN single point with band energies (12 atoms, 80 k-points, bands at 21 k-points): 17 s on 4 vCPUs (Intel Xeon).", "r²SCAN+SOC single point with band energies (12 atoms, 60 k-points, bands at 13 k-points): 8 s on 16 vCPUs (AMD EPYC).", "Together these used 12 vCPU-minutes."]}}